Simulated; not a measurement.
{"formula": "C22H36CuN6O12", "space_group": "P-1", "property": "magnetic ground state among collinear orders", "method": {"name": "r²SCAN+rVV10", "program": "dft", "known_error": "On insulators without a U in our tests, it told rightly whether a magnet has a net moment or is an antiferromagnet in 124 of 135, missed measured ordered moments by 0.4 μB on average, and gave an order to 9 of 22 that really have none. Its competing phases and elements may have used any of our builds. Put on one zero, their energies agreed within 0.13 meV per atom in nine of ten, but about one magnetic run in fifty ended in another state."}, "notes": ["The moments are spins alone, and a site's is that within a sphere whose radius is about 0.4 of its atom's shortest bond.", "A label such as N1 counts that element's sites, in the structure's order.", "r²SCAN binds monovalent Cu in oxides too weakly against divalent Cu and the metal, by about 0.1 eV for each Cu atom in our test against measurement. So it makes Cu₂O unstable against CuO and Cu, though the real one is stable.", "Without a U, the gap in r²SCAN+rVV10 of a compound with moments on an open d shell can be several times too narrow."], "caution": "Some of these results are doubtful; see the notes after them.", "values": {"magnetic_order": "ferromagnetic", "kind_of_order_is_decided_in_this_method": false, "net_moment_μB_per_formula_unit": 1.0, "magnetisation_T": 0.018, "site_moments_μB": {"N1": 0.04, "Cu": 0.71, "O4": 0.03}, "list_of_orders": [{"order": "spins opposed in all of the Cu–Cu pairs at 7.06 Å, all at 9.13 Å and none at 11.02 Å", "energy_meV_per_magnetic_atom": -0.2}, {"order": "spins opposed in none of the Cu–Cu pairs at 7.06 Å, all at 9.13 Å and all at 11.02 Å", "energy_meV_per_magnetic_atom": -0.2}, {"order": "spins opposed in none of the Cu–Cu pairs at 7.06 Å, all at 9.13 Å and none at 11.02 Å", "energy_meV_per_magnetic_atom": -0.2}, {"order": "spins opposed in all of the Cu–Cu pairs at 7.06 Å, all at 9.13 Å and all at 11.02 Å", "energy_meV_per_magnetic_atom": -0.2}, {"order": "parallel spins", "energy_meV_per_magnetic_atom": 0}]}, "structure": {"cell": {"a": 7.059, "b": 9.129, "c": 11.025, "alpha": 73.96, "beta": 84.89, "gamma": 68.4}, "sites": [["N", "2i", 0.1301, 0.7613, 0.0323], ["N", "2i", 0.3053, 0.4994, 0.0981], ["N", "2i", 0.3805, 0.0161, 0.6285], ["H", "2i", 0.0019, 0.6581, 0.3298], ["H", "2i", 0.0723, 0.5916, 0.77], ["H", "2i", 0.063, 0.0876, 0.6216], ["H", "2i", 0.0994, 0.5666, 0.5531], ["H", "2i", 0.1842, 0.107, 0.4721], ["H", "2i", 0.2069, 0.7156, 0.4847], ["H", "2i", 0.201, 0.9107, 0.5713], ["H", "2i", 0.1903, 0.4638, 0.3539], ["H", "2i", 0.2544, 0.7883, 0.2424], ["H", "2i", 0.299, 0.1061, 0.9452], ["H", "2i", 0.3208, 0.2451, 0.6624], ["H", "2i", 0.36, 0.5073, 0.5185], ["H", "2i", 0.3808, 0.9165, 0.9594], ["H", "2i", 0.4022, 0.3894, 0.1581], ["H", "2i", 0.4266, 0.2233, 0.5123], ["H", "2i", 0.3848, 0.1157, 0.2454], ["H", "2i", 0.4521, 0.594, 0.2718], ["H", "2i", 0.419, 0.8747, 0.3488], ["Cu", "1a", 0, 0, 0], ["C", "2i", 0.0015, 0.79, 0.8251], ["C", "2i", 0.1203, 0.6885, 0.9407], ["C", "2i", 0.1628, 0.5898, 0.3543], ["C", "2i", 0.1962, 0.0318, 0.5691], ["C", "2i", 0.2099, 0.5953, 0.4845], ["C", "2i", 0.2301, 0.5227, 0.9818], ["C", "2i", 0.2438, 0.6438, 0.1267], ["C", "2i", 0.2649, 0.3865, 0.9245], ["C", "2i", 0.2894, 0.6594, 0.2499], ["C", "2i", 0.4288, 0.1615, 0.6126], ["C", "2i", 0.4857, 0.8782, 0.7109], ["O", "2i", 0.013, 0.2825, 0.2589], ["O", "2i", 0.0842, 0.062, 0.1892], ["O", "2i", 0.187, 0.4209, 0.8168], ["O", "2i", 0.2651, 0.0171, 0.9276], ["O", "2i", 0.3666, 0.2443, 0.9878], ["O", "2i", 0.4458, 0.7512, 0.7368]], "relaxed_in": "r²SCAN+rVV10", "starting_structure": "a measured one from the Crystallography Open Database"}, "ground_state": {"method": "r²SCAN+rVV10", "program": "dft", "energy_above_hull_meV_per_atom": 136}, "notes_on_the_results": {"notes": ["By their coarse meshes of k-points, the list's energies can be several meV off.", "Its volume ends 7% smaller than in the measured structure from which it began. The calculation leaves out thermal and zero-point expansion.", "The magnetic order is undecided, since the lowest states are too close to rank with confidence. One of them has opposed spins and no net moment, and the values are for another. The spins lie 7.1 Å or more apart and hardly couple, so they would be paramagnetic at all but the lowest temperatures.", "No state is clearly lower than this one, of those found from nine collinear starts. The list's distances and energies, per Cu, are from rougher runs with fewer k-points, on the structure relaxed from parallel spins. With the full k-points, and relaxed only where that promised a gain, the best other state lies 0.2 meV per Cu lower. That is so slight that parallel spins are shown by convention. The list leaves out further states, from 0.0 up."]}}